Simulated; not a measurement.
{"subject": "Diffusion of one Cu adatom on Cu(111) with Ta in a quarter of its top layer", "series": ["Adatoms on Cu(111) with Ta in a quarter of its top layer, in which the adatom changes", "Cu adatoms on Cu(111), with a solute in a quarter of its top layer, in which the solute changes"], "substrate": "The cell has Cu₆₀Ta₄ and one adatom, in 10.07 × 10.07 Å at 60°, and is 21.7 Å high. It was cut from the fcc crystal (a = 3.561 Å in r²SCAN+rVV10), with close-packed rows along x, and its lowest 32 atoms are held. The added element's arrangement is a chosen model, p(2×2), and wasn't compared with others, such as mixed, clustered or misfitted ones. The clean slab was relaxed in each semilocal method, also from one random shake, which found nothing lower by over 0.02 eV. No other reconstruction was tried, whatever the real face does.", "method": {"r²SCAN+rVV10": "Plane-wave PAW in the DFT code, with a cutoff of 450 eV (the middle of a smooth one), 3 × 3 k-points centred on Γ, Gaussian smearing of 0.15 eV extrapolated to zero, and a dipole correction. Sites and saddles were run without spin, unless a test of each found a lower magnetic state. Each site and saddle is converged to 0.03 eV/Å on DFT's own forces, and each saddle's DFT curvature along its path is negative or nearly zero, unless a doubt says otherwise. Forces had an SCF tolerance of 1e-6 eV an atom, which is looser than the default. Each energy had the default, and the program's search for lower electronic states.", "PBEsol": "Converged in the same way at its own lattice constant (+0.1%), with a cutoff of 420 eV. Its points began at r²SCAN+rVV10's, and it had no search of its own for other sites or paths.", "RPBE": "Converged in the same way at its own lattice constant (+3.2%), with a cutoff of 420 eV. Its points began at r²SCAN+rVV10's, and it had no search of its own for other sites or paths.", "search": "The learned potential PET-MAD-S v1.6.0, corrected to this case's 26 r²SCAN+rVV10 points, proposed the structures. From 10 unlike places it found 2 sites and traced 1 path between sites, and 5 exchanges with one surface atom, of which DFT followed the lowest if it came within about 0.6 eV of the hops. Every energy here is DFT's, but which sites a saddle joins, and the stability of each point in other directions, rest on that corrected potential.", "left_out": "The energies have no zero-point or thermal part, and no spin–orbit coupling. The cell is neutral, and the surface has no defects but those named."}, "known_errors": ["No measurement on a strained, capped, alloyed or partly covered metal was compared. Against 87 measured barriers on flat faces, mostly of metals, r²SCAN+rVV10's median error is 26% (0.08 eV), more often too high than too low, which misses our mark of 20%. Between cases that share an adatom or a substrate and differ by over 0.1 eV, it has the right order in 169 of 186 pairs, with a mean error of 47% of the mean difference. The measurements have errors too, and those of different laboratories sometimes differ severalfold. On the 67 that all three have, the median errors are 25% in r²SCAN+rVV10, 26% in PBEsol and 19% in RPBE.", "Against 26 measured adsorption energies of metal atoms, nearly all on metals, r²SCAN+rVV10's median error is 26% (0.53 eV; always guessing the measured median gives 15%), and it binds too strongly in 21. That misses our mark of 10%.", "A harder search from other starts, begun on another potential, was made for 24 random cases of this sort. It changed none of 31 barriers by over 0.03 eV, and 2 more had a value in only one of the searches. Rearranged structures are only met by chance, and it met one over 0.1 eV below the usual search's lowest in 1 of those cases. In one its lowest site was 1.6 eV (20%) higher.", "In 15 random cases on flat metals, two more layers with a finer k-mesh and more vacuum changed barriers by a mean of 0.01 eV (2% of their mean size) and at most 0.03 eV, and adsorption energies by a mean of 0.04 eV (1% or less of their mean size) and at most 0.14 eV. In 1 case the larger cell gave no barrier. In one more the two cells' lowest sites were unlike structures, 2.8 eV apart.", "In 11 random cases on flat metals, a wider cell changed barriers by a mean of 0.01 eV (3% of their mean size) and at most 0.07 eV, and adsorption energies by a mean of 0.04 eV (1% of their mean size) and at most 0.11 eV. In one more the two cells' lowest sites were unlike structures, 1.1 eV apart."], "meanings": "An adsorption energy is from the clean slab and the free atom, and is negative where the atom binds. A barrier for hopping is the highest saddle on the lowest route that was found from the adatom's lowest site to a copy of it, less that site's energy. A structure counts as rearranged, and not as a site, if an atom of the slab has left its place, or if the adatom lies over 2 Å below where it would touch the slab from above (by covalent radii). In an exchange the adatom takes a surface atom's place, and that atom becomes the adatom. Its barrier also counts from the lowest site.", "energies_eV": {"barrier for hopping, in the easiest direction": {"r²SCAN+rVV10": 0.399, "PBEsol": 0.322, "RPBE": 0.164}, "barrier for exchange with a surface atom": {"r²SCAN+rVV10": 0.433, "PBEsol": 0.449, "RPBE": 0.34}, "adsorption energy": {"r²SCAN+rVV10": -3.375, "PBEsol": -3.275, "RPBE": -2.469}}, "agreement_between_methods": ["The barrier for hopping spans 0.235 eV among these 3 methods, or 80% of their mean size.", "The adsorption energy spans 0.906 eV among these 3 methods, or 30% of their mean size.", "Of the easiest hop and exchange, the easiest hop is lower in r²SCAN+rVV10, PBEsol and RPBE.", "They agree on the sign of each energy that more than one of them gives."], "rates_per_second": {"about": "At 25, 100, 250 and 400 °C, for crossing one copy of that saddle from the site that its barrier counts from, by transition-state theory with no tunnelling or recrossing. Every method takes r²SCAN+rVV10's prefactors, which treat the adatom alone, on a held slab, as a quantum harmonic oscillator. The prefactors haven't been checked against measurements, and an error of 0.1 eV in a barrier changes a rate 49-fold at 25 °C and 5.6-fold at 400 °C.", "hopping, in the easiest direction": {"prefactor": "3.2e12, 3.1e12, 3.1e12, 3.1e12 (from vibrations of 3.2, 3.2 and 5.5 THz at the site, and 3.1 and 5.8 THz across the saddle)", "note": "The barrier is under 3 kT from 400 °C in RPBE. The motion is then no longer by separate hops, and the rate is only a scale.", "r²SCAN+rVV10": "5.7e5, 1.3e7, 4.5e8, 3.2e9", "PBEsol": "1.1e7, 1.4e8, 2.5e9, 1.2e10", "RPBE": "5.3e9, 1.9e10, 8.2e10, 1.9e11", "fastest_over_slowest": "9.4e3, 1.5e3, 1.8e2, 57"}, "exchange with a surface atom": {"prefactor": "3.2e12, 3.1e12, 3.1e12, 3.1e12 (assumed to be that for hopping in the easiest direction, so these rates may be tenfold off or more)", "r²SCAN+rVV10": "1.5e5, 4.5e6, 2.1e8, 1.8e9", "PBEsol": "8.1e4, 2.7e6, 1.5e8, 1.4e9", "RPBE": "5.6e6, 8.0e7, 1.7e9, 8.9e9", "fastest_over_slowest": "70, 30, 11, 6.5"}}, "routes_in_r²SCAN+rVV10": {"barrier for hopping, in the easiest direction": "Routes of this height span the whole plane. On the corrected potential one of them has 2 moves, of 2.9 and 2.9 Å, and advances by (-2.5, 4.4) Å.", "barrier for exchange with a surface atom": "On the corrected potential the Cu atom that is pushed out ends 2.9 Å from where the adatom was."}, "sites_and_saddles_in_r²SCAN+rVV10": {"lowest site": {"place": "an hcp hollow (above an atom of the second layer)", "nearest_neighbours_A": "1 Cu at 2.34, 2 Cu at 2.35, 2 Ta at 3.19, 1 Ta at 3.21", "height_over_the_clean_slab's_outermost_atom_A": 1.46, "most_displaced_atom_of_the_slab": "Cu, by 0.21 Å", "adatom's_Bader_charge_e": -0.09, "adatom's_Hirshfeld_moment_muB": 0.0, "change_in_the_work_function_eV": -0.21, "atoms_around_the_adatom_A": "Cu 0.00 0.00 0.00; Cu 1.43 0.82 -1.67; Cu -0.01 -1.65 -1.67; Cu -1.44 0.82 -1.67; Ta 2.47 -1.44 -1.41; Ta -0.01 2.86 -1.41; Ta -2.50 -1.44 -1.41; Cu -0.01 0.00 -3.62; Cu 3.82 0.71 -1.59; Cu 2.52 2.95 -1.59"}, "saddle of the hop": {"energy_over_the_lowest_site_eV": 0.399, "place": "0.3 Å from a bridge", "nearest_neighbours_A": "1 Cu at 2.31, 1 Ta at 2.47", "height_over_the_clean_slab's_outermost_atom_A": 1.88, "most_displaced_atom_of_the_slab": "Cu, by 0.11 Å", "adatom's_Bader_charge_e": -0.14, "adatom's_Hirshfeld_moment_muB": 0.0, "change_in_the_work_function_eV": -0.24, "adatom's_rough_share_of_the_motion_along_the_path": 0.92, "atoms_around_the_adatom_A": "Cu 0.00 0.00 0.00; Cu 0.49 -0.82 -2.10; Ta -0.80 1.41 -1.87; Cu -2.05 -0.79 -1.93; Cu 1.71 1.37 -1.94; Cu 3.01 -0.81 -2.02; Cu -0.79 -3.02 -2.01; Ta 1.73 -2.99 -1.86; Cu -3.31 1.39 -2.02; Cu 0.45 3.58 -2.01; Cu 0.46 0.66 -4.09"}, "saddle of the exchange": {"energy_over_the_lowest_site_eV": 0.433, "nearest_neighbours_A": "1 Cu at 2.31, 1 Cu at 2.32, 1 Cu at 2.33, 1 Ta at 3.04, 1 Ta at 3.16", "height_over_the_clean_slab's_outermost_atom_A": 1.43, "most_displaced_atom_of_the_slab": "Cu, by 0.93 Å, with its neighbours 1 Cu at 2.31, 1 Cu at 2.33, 1 Cu at 2.34, 2 Ta at 2.54 Å", "adatom's_Bader_charge_e": -0.09, "adatom's_Hirshfeld_moment_muB": 0.04, "cell's_moment_muB": 1.42, "change_in_the_work_function_eV": -0.05, "adatom's_rough_share_of_the_motion_along_the_path": 0.03, "atoms_around_the_adatom_A": "Cu 0.00 0.00 0.00; Cu -0.03 -2.17 -0.80; Cu 1.41 0.70 -1.71; Cu -1.45 0.69 -1.69; Ta -0.03 2.72 -1.35; Ta 2.37 -1.58 -1.38; Ta -2.44 -1.58 -1.38; Cu -0.02 -0.18 -3.57; Cu 2.49 2.79 -1.60; Cu -2.55 2.78 -1.59; Cu 3.80 0.54 -1.56; Cu -3.84 0.55 -1.56"}, "other site 1": {"energy_over_the_lowest_site_eV": 0.081, "place": "an fcc hollow (above no atom of the second layer)", "nearest_neighbours_A": "2 Cu at 2.36, 1 Cu at 2.37, 1 Ta at 3.23", "height_over_the_clean_slab's_outermost_atom_A": 1.56, "most_displaced_atom_of_the_slab": "Cu, by 0.15 Å", "adatom's_Bader_charge_e": -0.08, "adatom's_Hirshfeld_moment_muB": 0.02, "cell's_moment_muB": 1.49, "change_in_the_work_function_eV": -0.27, "atoms_around_the_adatom_A": "Cu 0.00 0.00 0.00; Cu 0.02 1.56 -1.77; Cu -1.34 -0.80 -1.77; Cu 1.36 -0.79 -1.77; Ta -2.48 1.43 -1.50; Ta 2.52 1.44 -1.50; Ta 0.01 -2.90 -1.50; Cu -1.25 0.72 -3.77; Cu 1.28 0.72 -3.77; Cu 0.01 -1.47 -3.77"}}, "clean_surface": {"work_function_eV": {"r²SCAN+rVV10": 4.47, "PBEsol": 4.49, "RPBE": 4.31}, "top_layer's_d_band_centre_from_the_Fermi_level_eV": {"r²SCAN+rVV10": {"Cu": -3.51, "Ta": -0.45}}}, "free_atom": {"moment_muB": {"r²SCAN+rVV10": 1.0, "PBEsol": 1.0, "RPBE": 1.0}}, "run_times": ["r²SCAN+rVV10 relaxation of a bulk metal in the DFT code (1 atoms): 8 s on 8 vCPUs (AMD EPYC).", "r²SCAN+rVV10 relaxation of a clean slab (64 atoms): 464 s on 16 vCPUs (AMD EPYC).", "search for sites and paths on the learned potential PET-MAD-S v1.6.0 (65 atoms): 920 s on 8 vCPUs (AMD EPYC).", "r²SCAN+rVV10 single points that steer the search in the DFT code, 5 runs (65 atoms): 54 to 167 s each on 16 vCPUs (AMD EPYC, Intel Xeon).", "search for sites and paths on the learned potential PET-MAD-S v1.6.0, corrected to the DFT points so far, 3 runs (65 atoms): 657 to 850 s each on 8 vCPUs (AMD EPYC).", "r²SCAN+rVV10 points that settle a minimum, and its search for lower states, in the DFT code, 2 runs (65 atoms): 843 to 1,678 s each on 16 vCPUs (AMD EPYC).", "r²SCAN+rVV10 points that settle a saddle, and its search for lower states, in the DFT code, 2 runs (65 atoms): 978 to 1,203 s each on 16 vCPUs (AMD EPYC).", "r²SCAN+rVV10 single point of a clean slab, with the search for lower states, in the DFT code (64 atoms): 743 s on 16 vCPUs (AMD EPYC).", "r²SCAN+rVV10 states of a free atom in the DFT code (1 atoms): 31 s on 8 vCPUs (AMD EPYC).", "r²SCAN+rVV10 single points for the adatom's vibrations in the DFT code, 2 runs (65 atoms): 254 to 354 s each on 16 vCPUs (AMD EPYC, Intel Xeon).", "PBEsol relaxation of a bulk metal in the DFT code (1 atoms): 7 s on 8 vCPUs (AMD EPYC).", "PBEsol relaxation of a clean slab, 2 runs (64 atoms): 33 to 321 s each on 16 vCPUs (AMD EPYC).", "PBEsol single point of a clean slab, with the search for lower states, in the DFT code (64 atoms): 247 s on 16 vCPUs (AMD EPYC).", "PBEsol states of a free atom in the DFT code (1 atoms): 11 s on 8 vCPUs (AMD EPYC).", "PBEsol points that settle a minimum, and its search for lower states, in the DFT code, 2 runs (65 atoms): 261 to 295 s each on 16 vCPUs (AMD EPYC).", "PBEsol points that settle a saddle, and its search for lower states, in the DFT code, 2 runs (65 atoms): 370 to 477 s each on 16 vCPUs (AMD EPYC).", "RPBE relaxation of a bulk metal in the DFT code (1 atoms): 6 s on 8 vCPUs (AMD EPYC).", "RPBE relaxation of a clean slab, 2 runs (64 atoms): 38 to 362 s each on 16 vCPUs (AMD EPYC).", "RPBE single point of a clean slab, with the search for lower states, in the DFT code (64 atoms): 335 s on 16 vCPUs (AMD EPYC).", "RPBE states of a free atom in the DFT code (1 atoms): 11 s on 8 vCPUs (AMD EPYC).", "RPBE points that settle a minimum, and its search for lower states, in the DFT code, 2 runs (65 atoms): 353 to 735 s each on 16 vCPUs (AMD EPYC, Intel Xeon).", "RPBE points that settle a saddle, and its search for lower states, in the DFT code, 2 runs (65 atoms): 457 to 580 s each on 16 vCPUs (AMD EPYC)."]}